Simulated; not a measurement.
{"formula": "ZrAuZn", "space_group": "P-62m", "property": "electric field gradients and quadrupole couplings", "method": {"name": "r²SCAN", "program": "dft", "known_error": "These runs use's own PAW data, which differ from the ground state's."}, "notes": ["The gradients are for atoms at rest. Vzz is the tensor's principal value of largest size. A coupling is the size of eQVzz/h, for the isotope's tabulated quadrupole moment Q (Stone, IAEA, INDC(NDS)-0833, 2021). A site's number counts its element's sites in the structure's order.", "Spin–orbit coupling is left out, which can move the gradients at and beside Au. In our tests it moved some heavy elements' by next to nothing, and Bi's in Bi₂Se₃ by over half."], "caution": "Some of these results are doubtful; see the notes after them.", "structure": {"cell": {"a": 7.263, "c": 3.58}, "sites": [["Zr", "3f", 0.3952, 0, 0], ["Au", "1a", 0, 0, 0], ["Au", "2d", "1/3", "2/3", 0.5], ["Zn", "3g", 0.7311, 0, 0.5]], "relaxed_in": "r²SCAN", "starting_structure": "a calculated one from the Open Quantum Materials Database"}, "values": {"sites": {"Zr": {"Vzz_1e21_V_per_m2": 3.61, "asymmetry": 0.45, "isotope": "91Zr", "quadrupole_coupling_size_MHz": 15.4, "highest_NQR_line_MHz": 4.44}, "Au1": {"Vzz_1e21_V_per_m2": 19.7, "asymmetry": 0.0, "Vzz_axis": "along c", "isotope": "197Au", "quadrupole_coupling_size_MHz": 260, "highest_NQR_line_MHz": 130}, "Au2": {"Vzz_1e21_V_per_m2": 26.3, "asymmetry": 0.0, "Vzz_axis": "along c", "isotope": "197Au", "quadrupole_coupling_size_MHz": 348, "highest_NQR_line_MHz": 174}, "Zn": {"Vzz_1e21_V_per_m2": -2.12, "asymmetry": 0.8, "isotope": "67Zn", "quadrupole_coupling_size_MHz": 6.27, "highest_NQR_line_MHz": 1.71}}}, "ground_state": {"method": "r²SCAN", "program": "dft", "energy_above_hull_meV_per_atom": 9, "magnetic_order": "none"}, "notes_on_the_results": {"notes": ["By Löwdin's projections in the DFT code, Au1's d orbitals hold 9.61 electrons, and dxy + dx²−y² − (dxz + dyz)/2 − dz² is −0.08, with z along the axis of Vzz; Au2's d orbitals hold 9.49 electrons, and dxy + dx²−y² − (dxz + dyz)/2 − dz² is 0.00, with z along the axis of Vzz. These counts move charge from anions to cations, so they compare only between sites with like neighbours, and to about 0.03 electron. A positive imbalance makes Vzz more positive, but uneven p orbitals, which aren't counted, often outweigh it.", "The gradient at Au1 and Au2 is less sure than the known error says. Those of linear gold(I) were 11 to 38% too small, and those of square-planar gold(III) up to 1.9 mm/s off, most of all where the measured one is near zero.", "At Zr and Zn, a coarser mesh of k-points may change the gradient by up to a quarter, or by 0.04 × 10²¹ V/m² where it is small.", "Where the asymmetry is near 1, Vzz's sign and axis say little.", "The remaining notes are on the crystal's structure and ground state.", "The crystal lies 9 meV per atom above another structure of this formula, one from Alexandria in space group P6_3/mmc."]}, "run_times": {"this_property": ["r²SCAN single point with electric field gradients (9 atoms, 3,312 k-points): 2.6 min on 4 vCPUs (Intel Xeon).", "r²SCAN single point with electric field gradients on a coarser k-mesh as a check (9 atoms, 1,458 k-points): 98 s on 4 vCPUs (Intel Xeon).", "r²SCAN single point (9 atoms, 686 k-points): 58 s on 4 vCPUs (Intel Xeon).", "Together these used 21 vCPU-minutes."]}}